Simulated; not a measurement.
{"formula": "SrRh2(SeO3)4", "space_group": "P2/m", "property": "dielectric response", "method": {"name": "r²SCAN perturbation theory, at 0 K", "program": "dft", "known_error": "In our tests against measurements, in r²SCAN, electronic permittivities under 5, in transition metals' compounds, were typically 10% off (4 crystals), and static ones under 20 were 4% off (85, mostly measured at room temperature)."}, "notes": ["The indices and the reflectance, at normal incidence, hold well below the gap and above the vibrations, and the polarisability is by Clausius and Mossotti's relation. A single permittivity is a mean over directions, and the single index and the reflectance follow from the mean electronic permittivity. The principal indices are listed lowest first, and the birefringence is their spread.", "Tensors have x along a and y in the plane of a and b, and a Born tensor is that of the atom at its site's listed position, with a row for each direction of the field. An element's sites are numbered in the structure's order.", "The listed frequencies are harmonic, at Γ and transverse, with each degenerate set given once. Stability away from Γ wasn't calculated.", "The remaining notes are on the crystal's structure and ground state.", "In our tests on compounds of Rh, Ir, Pd, Pt or Au with oxygen or a halogen, the gap in r²SCAN was typically 30 to 50% narrower than HSE06's, which may itself be too wide."], "caution": "Some of these results are doubtful; see the notes after them.", "structure": {"cell": {"a": 7.026, "b": 5.383, "c": 7.021, "beta": 91.63}, "sites": [["Sr", "1a", 0, 0, 0], ["Rh", "1c", 0, 0, 0.5], ["Rh", "1e", 0.5, 0.5, 0], ["Se", "2m", 0.4176, 0, 0.7746], ["Se", "2n", 0.213, 0.5, 0.3995], ["O", "2m", 0.2829, 0, 0.5702], ["O", "2n", 0.4144, 0.5, 0.2734], ["O", "4o", 0.0785, 0.2587, 0.3026], ["O", "4o", 0.314, 0.2335, 0.9071]], "relaxed_in": "r²SCAN", "starting_structure": "a guess, made by putting other elements into another crystal's structure, and relaxing or resizing it with learned potentials"}, "values": {"static_permittivity": 8.4, "electronic_permittivity": 4.57, "ionic_permittivity": 3.83, "refractive_index": 2.14, "principal_refractive_indices": [2.078, 2.108, 2.226], "birefringence": 0.148, "reflectance_below_the_gap": 0.132, "electronic_polarisability_Å3_per_formula_unit": 34.4, "static_permittivity_tensor": [[7.67, 0, -0.05], [0, 10.1, 0], [-0.05, 0, 7.44]], "electronic_permittivity_tensor": [[4.39, 0, -0.06], [0, 4.96, 0], [-0.06, 0, 4.37]], "born_charges_e": [{"site": "Sr", "mean": 2.72, "tensor": [[2.97, 0, 0.08], [0, 2.15, 0], [-0.03, 0, 3.03]]}, {"site": "Rh1", "mean": 2.62, "tensor": [[2.99, 0, -0.69], [0, 3.13, 0], [0.61, 0, 1.73]]}, {"site": "Rh2", "mean": 2.76, "tensor": [[1.76, 0, -0.57], [0, 3.66, 0], [0.44, 0, 2.87]]}, {"site": "Se1", "mean": 3.04, "tensor": [[1.32, 0, 1.4], [0, 3.75, 0], [-0.08, 0, 4.05]]}, {"site": "Se2", "mean": 3.2, "tensor": [[4.08, 0, 0.03], [0, 4.34, 0], [-1.45, 0, 1.17]]}, {"site": "O1", "mean": -1.82, "tensor": [[-2.13, 0, -1.27], [0, -1.09, 0], [-1.64, 0, -2.23]]}, {"site": "O2", "mean": -1.81, "tensor": [[-2.33, 0, 1.65], [0, -1.17, 0], [1.34, 0, -1.92]]}, {"site": "O3", "mean": -1.72, "tensor": [[-1.46, -1.07, -0.2], [-1.17, -2.71, -0.34], [0.44, 0.45, -0.98]]}, {"site": "O4", "mean": -1.62, "tensor": [[-0.95, -0.6, -0.41], [0.01, -2.44, -0.99], [0.22, -0.85, -1.46]]}], "infrared_active_frequencies_cm-1": [89, 106, 106, 118, 156, 161, 170, 178, 190, 211, 255, 263, 274, 277, 306, 318, 331, 340, 431, 435, 446, 454, 587, 627, 630, 643, 676, 684, 781, 800], "permittivity_that_each_adds": [0.08, 0.35, 0.18, 0.21, 0.14, 0.11, 0.0, 0.08, 0.09, 0.1, 0.06, 0.06, 0.04, 0.05, 0.11, 0.29, 0.07, 0.11, 0.01, 0.18, 0.02, 0.07, 0.09, 0.09, 0.57, 0.01, 0.3, 0.25, 0.05, 0.06], "other_optical_frequencies_cm-1": [56, 110, 114, 148, 150, 155, 204, 207, 283, 295, 298, 313, 376, 412, 452, 467, 552, 598, 661, 670, 744, 753, 806, 841], "highest_polar_longitudinal_frequency_cm-1": 829}, "ground_state": {"method": "r²SCAN", "program": "dft", "energy_above_hull_meV_per_atom": 0, "magnetic_order": "none"}, "notes_on_the_results": {"notes": ["The k-mesh may be coarse for the vibrations. It wasn't refined further, since a small error in their forces would change the static permittivity by under 4%.", "Of the 3.83 that the ions add to the mean permittivity, 0.57 comes from the vibration at 630 cm⁻¹ (kinetic energy 86% O and 14% Se) and 0.35 from that at 106 cm⁻¹ (50% Sr, 18% Se, 17% Rh and 15% O). The polar vibrations' mean frequency, weighted by what each adds and taken over inverse squares, is 201 cm⁻¹. That leaves out those under 106 cm⁻¹, which together add only 0.08.", "The lowest optical vibration's kinetic energy is 68% O and 32% Se, and the highest one's 88% O and 12% Se.", "The structure's symmetry forbids piezoelectricity."]}, "run_times": {"this_property": ["r²SCAN DFPT Γ-point phonons, permittivity and Born charges with their ground state (19 atoms, 54 k-points, further k-points of its own for the field's response): 2.1 min on 16 vCPUs (Intel Xeon)."]}}